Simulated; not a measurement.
{"formula": "Pt2Sn5", "space_group": "R-3m", "property": "optical response and colour of a metal", "method": {"name": "r²SCAN", "program": "dft", "known_error": "In our tests on 21 metals, its reflectance near 633 nm missed the measured one by 4 percentage points in the median, but by 19 to 28 in copper, TiN and AuAl₂, and in an earlier test by 38 in VN."}, "notes": ["The spectrum is that of independent particles, without local fields or spin–orbit coupling. The free electrons' damping isn't calculated, but taken as 0.1 eV. The transitions between bands are smeared by 0.1 eV, and their lifetimes, which would smooth peaks and dips, are left out.", "A reflectance is a flat surface's at normal incidence, and the colour is that of its mirror reflection in daylight. They and ε are means over polarisations. The film is free-standing and has that mean ε, and the sunlight is AM1.5G. The sphere is far smaller than the wavelength, and a value for a range is a mean over photon energy. The dip is the lowest clear local minimum from 390 to 750 nm, and its place is only rough.", "The lowest plasmon is taken as the first energy at which ε₁ rises through zero with an ε₂ under 2, or under 5 if that zero is sharp. The strongest peak of energy loss can lie far higher. Over 8 eV ε₁ often grazes zero, so the plasmon can be many eV wide, and another zero could have counted. Its energy hasn't been tested against measurement.", "The remaining notes are on the crystal's structure and ground state.", "r²SCAN puts grey tin, the reference for Sn, about 0.1 eV per atom too far below white tin, the metal (against the real difference in Mehl et al., arXiv:2010.07168). So a metal's formation energy can be about 0.1 eV too high for each Sn atom, as our fit to measured intermetallics also finds, with a wide scatter. That changes its energy above the hull only where elemental Sn is a competing phase."], "structure": {"cell": {"a": 4.574, "c": 27.54}, "sites": [["Pt", "6c", 0, 0, 0.1021], ["Sn", "3a", 0, 0, 0], ["Sn", "6c", 0, 0, 0.202], ["Sn", "6c", 0, 0, 0.3936]], "relaxed_in": "r²SCAN", "starting_structure": "a calculated one from the Alexandria database"}, "values": {"unscreened_plasma_energy_of_free_electrons_eV": 5.08, "least_unscreened_plasma_energy_over_polarisations_eV": 4.9, "polarisation_of_plasmon_and_onset": "none, as they are those of the mean ε", "lowest_plasmon_eV": 13.62, "interband_onset_eV": null, "reflectance_percent": {"450 nm": 68, "550 nm": 69, "633 nm": 64, "650 nm": 63}, "permittivity_at_633_nm": {"ε1": -5.7, "ε2": 34}, "dip_in_reflectance": {"wavelength_nm": 660, "reflectance_percent": 63}, "interband_ε2": {"0.5 eV": 66, "0.75 eV": 51, "1 eV": 58, "1.25 eV": 40, "1.5 eV": 31, "2 eV": 34, "3 eV": 13, "5 eV": 6.4}, "plasmonic_quality_−ε1/ε2_at_633_nm": 0.17, "colour_CIELAB": {"L*": 86, "a*": -2, "b*": 0, "C*": 2}, "sunlight_absorbed_by_an_opaque_piece_percent": 31, "daylight_through_a_10_nm_film_percent": 13, "width_of_hyperbolic_range_eV": 0.0, "absorption_of_a_small_sphere_in_water_um2_per_um3": {"400 to 700 nm": 11, "700 to 1350 nm": 3.7}, "mean_interband_ε2_from_800_to_2500_nm": 48}, "ground_state": {"method": "r²SCAN", "program": "dft", "energy_above_hull_meV_per_atom": 67, "magnetic_order": "none"}, "notes_on_the_results": {"notes": ["The free electrons' plasma energy is 5.08 eV (4.9 across c and 5.4 along c). With the transitions between bands, the lowest plasmon lies at 13.62 eV, where the mean ε₁ rises through zero and ε₂, with the free electrons' part, is 0.76.", "Up to 8 eV, the mean ε₂ of the transitions between bands has a local peak of 7.2 at 5.4 eV. It is already over 1 at 0.3 eV, the lowest energy that is looked at, so no onset is given. A clear window, in which it stays under 1 just above the plasmon, is looked for only where the plasmon lies under 5 eV.", "At 633 nm, depending on the polarisation, it reflects 61% across c and 70% along c, a contrast of 9 points.", "The absorption of a small sphere of it in water has no strong, clear peak between 0.5 and 5 eV, but rises to 79 μm² per μm³ by 5 eV. The sphere's plasmon needs ε₁ near −3.5 and a small ε₂.", "From 1.14 eV to 1.78 eV, ε₁ is negative for one polarisation and positive for another. But to count as hyperbolic it has to be larger in size than ε₂ in both, and no such range is 0.05 eV wide. Within that stretch it comes nearest at 1.54 eV, where ε is −14 + 27i across c and 6.8 + 41i along c."]}, "run_times": {"this_property": ["r²SCAN single point with independent-particle optics (7 atoms, 400 k-points, 111 bands, k·p interpolation between the k-points): 73 s on 4 vCPUs (AMD EPYC)."]}}